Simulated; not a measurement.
{"formula": "Ca3La4O9", "space_group": "R3", "property": "band gap under pressure", "method": {"name": "r²SCAN, from cells of slightly less and more volume with the shape and atoms relaxed, at 0 K", "program": "dft", "known_error": "In our tests of r²SCAN on nine mostly stiff crystals without moments, the gap's dE/d ln V was on average 1.0 eV from the measured one and its dE/dP 7 meV per GPa, though a soft crystal's error per GPa can be many times that."}, "notes": ["The remaining notes are on the crystal's structure and ground state.", "The gap in r²SCAN is typically 20 to 30% too narrow, by our tests."], "caution": "Some of these results are doubtful; see the notes after them.", "values": {"gap_slope_with_pressure_meV_per_GPa": 32.3, "gap_slope_with_log_volume_eV": -3.12, "least_direct_gap_slope_with_log_volume_eV": -3.12, "hydrostatic_bulk_modulus_GPa": 96.6}, "structure": {"cell": {"a": 6.029, "c": 26.612}, "sites": [["Ca", "3a", 0, 0, 0], ["Ca", "3a", 0, 0, 0.1808], ["Ca", "3a", 0, 0, 0.5635], ["La", "3a", 0, 0, 0.3064], ["La", "3a", 0, 0, 0.4365], ["La", "3a", 0, 0, 0.7376], ["La", "3a", 0, 0, 0.8722], ["O", "9b", 0.0229, 0.6668, 0.036], ["O", "9b", 0.0269, 0.3381, 0.9225], ["O", "9b", 0.0233, 0.6948, 0.4857]], "relaxed_in": "r²SCAN", "starting_structure": "a guess, made by putting other elements into a known structure and scaling its cell"}, "ground_state": {"method": "r²SCAN", "program": "dft", "energy_above_hull_meV_per_atom": 186, "band_gap_eV": 3.85, "magnetic_order": "none"}, "notes_on_the_results": {"notes": ["With 2% less and more volume (steps of 0.02 in ln V), and the shape and atoms relaxed, the pressure changes by +2.02 and −1.85 GPa, which is a bulk modulus of 96.6 GPa. Each 1% of volume changes a by 0.32% and c by 0.36%.", "The r²SCAN gap changes by +61 meV when squeezed and by −64 meV when stretched, so dE/d ln V is −3.12 eV and dE/dP is 32.3 meV per GPa.", "The gap stays direct, so the least direct gap has nearly the same slope.", "A small strain leads to a lower energy, so the structure may be unstable, and these results are for it with its symmetry kept.", "The remaining notes are on the crystal's structure and ground state.", "The crystal's relaxation moved far from the starting structure."]}, "run_times": {"this_property": ["r²SCAN relaxation in a fixed cell, 5 runs (16 atoms, 196 k-points): from 19 s (3 steps) to 29 s (5 steps) on 16 vCPUs (AMD EPYC), summing to 2.1 min.", "r²SCAN single point with band energies, 3 runs (16 atoms, 32 k-points, bands at 35 k-points): 25 s each on 4 vCPUs (AMD EPYC), summing to 75 s.", "Together these used 38 vCPU-minutes."]}}